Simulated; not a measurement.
{"reaction": "VF → V + F", "what": "Loss of F from vanadium monofluoride as a radical, in the gas", "about": "Each species is calculated as one uncharged molecule in vacuum, in its lowest form found, whatever its form in a real solid, liquid or vapour. Molecules are chosen to fill series, and some have never been made.", "series": ["Loss of F from MF as a radical, in the gas", "Loss of X from VX as a radical, in the gas", "Loss of F from VFₙ as a radical, in the gas"], "method": {"program": "The DFT code, in Gaussian basis sets, with all electrons and scalar relativity (X2C).", "structures": "Shapes, conformers and spins were searched with the learned potential OrbMol-v2. The lowest few of each spin were then relaxed in PBE0-D3(BJ), which also gave the harmonic vibrations. That used x2c-TZVPPall on C and H, and the energies' basis on other atoms.", "energies": "Single points on those structures, each with a search for lower electronic states, in x2c-TZVPPall (quadruple zeta from K on) with added diffuse functions, and with no counterpoise correction. Open shells are unrestricted, and so is a singlet where that lowers it. Each species has the spin that is lowest in ωB97M-V, which is the main method. ωB97M(2) is a double hybrid. Its second-order term can fail badly for a partly filled d shell, above all in the first row.", "CCSD(T)": "On restricted Hartree–Fock orbitals, in x2c-TZVPPall, plus MP2's change on going to x2c-QZVPPall with added diffuse functions. Hf to Hg instead have cc-pwCVTZ-PP and cc-pwCVQZ-PP, with core potentials. The valence is correlated, with any shells just under it, and the rest is frozen. It isn't extrapolated to a complete basis. Where CCSD(T)'s reference wasn't Hartree–Fock's lowest determinant, both runs of MP2 kept that reference, by maximum overlap. ", "thermal_terms": "An ideal gas at 1 bar, of rigid rotors with PBE0-D3(BJ)'s unscaled harmonic vibrations. The entropy of modes under about 100 cm⁻¹ is damped by Grimme's formula. Only one conformer counts, so entropies and free energies of floppy molecules are rough. All the methods share these terms, and the spin–orbit shift.", "charges_and_bond_orders": "Intrinsic charges and spin populations come from the DFT code's own form of intrinsic atomic orbitals, and bond orders are Wiberg–Mayer indices in similar orbitals.", "spin_orbit_coupling": "Only degenerate radicals' first-order lowering is counted, from their PBE0 orbitals, or for a free atom from the DFT code's built-in PBE atom."}, "check_against_measurements": "On 30 measured transition metals' bond enthalpies (nearly all to F, Cl or methyl, and none of them to Zr or Hf), ωB97M-V is off by a mean of 18 kJ/mol (4.8%), and passes the marks that were set beforehand. Its changes between like molecules are 23% off, and 47 of the 49 clear ones have the right sign. The other methods' mean errors are PBE0-D3(BJ) 3.7%, r²SCAN-D4 6.2%, ωB97M(2) 5.3%, CCSD(T) 3.8% on 25. CCSD(T)'s leaves out 1 case with a free Cu atom or opposed spins, withheld by a rule made after this check showed that such values can be far off.", "check_of_the_search": "Of 139 random reactions that were searched again, with 2.5 times the effort and other random starts, 0 of 263 species and 2 of 32 saddles came out over 4 kJ/mol lower. The largest fall in a barrier was 41 kJ/mol (13%). The reaction enthalpies moved by a mean of 0.1 kJ/mol (0.04%). That leaves out 1 whose repeat hadn't ended.", "doubts": ["Some of these results are doubtful; see the notes after them."], "products_less_reactants": {"enthalpy_at_298_K_kJ_per_mol": {"ωB97M-V": 541.1, "PBE0-D3(BJ)": 576.0, "r²SCAN-D4": 604.3, "ωB97M(2)": 539.5, "CCSD(T)": 535.4}, "agreement": "The 5 values agree on its sign. They span 69 kJ/mol, or 13% of ωB97M-V's.", "its_parts_kJ_per_mol": {"ωB97M-V electronic energy": 545.3, "spin–orbit shift": -4.6, "PBE0-D3(BJ) zero-point energy": -4.1, "heating to 298 K": 4.5}, "PBE0-D3(BJ)_entropy_at_298_K_J_per_mol_K": 98, "ωB97M-V_Gibbs_energy_at_1_bar_kJ_per_mol": {"298 K": 512, "500 K": 491, "700 K": 470}, "D3(BJ)_dispersion's_part_of_PBE0's_value_kJ_per_mol": 1.2}, "the_broken_bond_in_PBE0-D3(BJ)": {"ligand": "F", "distances_Å": {"V–F": 1.775}, "bond_order": 0.76, "relaxed_force_constant_N_per_m": 377, "ligand's_intrinsic_charge_e": -0.6, "ligand's_Bader_charge_e": -0.73, "electronic_energy_to_part_the_unrelaxed_fragments_kJ_per_mol": 579, "their_relaxation_afterwards_kJ_per_mol": {"the rest": 0, "the ligand": 0}}, "ceilings_on_the_rate": {"method": "A rough ceiling, as no path was searched: the equilibrium constant, times the rate at which the two products would rejoin if every collision of hard spheres 5 Å across did so, and at most kT/h. A barrier to rejoining, a change of spin or the need to line up makes the real rate lower, perhaps by powers of ten. It's the forward rate alone, in the high-pressure limit, so a small molecule at a reactor's pressure can be far slower, and a surface far faster. The rates aren't checked against measurements, and an error of 10 kJ/mol changes one 8-fold at 300 °C. The methods share their entropies, whose error can be tenfold too, and isn't in the spread.", "200 °C": {"log10_of_the_rate_per_s": {"ωB97M-V": -44.5, "PBE0-D3(BJ)": -48.4, "r²SCAN-D4": -51.5, "ωB97M(2)": -44.4, "CCSD(T)": -43.9}, "spread_across_methods_in_powers_of_ten": 7.6, "in_ωB97M-V": {"set_by": "the products' parting", "ΔH_kJ_per_mol": 543, "log10_of_the_prefactor_of_exp(−ΔH/RT)_per_s": 15.5}}, "300 °C": {"log10_of_the_rate_per_s": {"ωB97M-V": -34.1, "PBE0-D3(BJ)": -37.3, "r²SCAN-D4": -39.9, "ωB97M(2)": -34.0, "CCSD(T)": -33.6}, "spread_across_methods_in_powers_of_ten": 6.3, "in_ωB97M-V": {"set_by": "the products' parting", "ΔH_kJ_per_mol": 544, "log10_of_the_prefactor_of_exp(−ΔH/RT)_per_s": 15.5}}, "400 °C": {"log10_of_the_rate_per_s": {"ωB97M-V": -26.8, "PBE0-D3(BJ)": -29.5, "r²SCAN-D4": -31.7, "ωB97M(2)": -26.6, "CCSD(T)": -26.3}, "spread_across_methods_in_powers_of_ten": 5.3, "in_ωB97M-V": {"set_by": "the products' parting", "ΔH_kJ_per_mol": 545, "log10_of_the_prefactor_of_exp(−ΔH/RT)_per_s": 15.5}}}, "species": [{"species": "VF", "name": "vanadium monofluoride", "formula": "FV", "spin": "quintet", "⟨S²⟩_in_ωB97M-V": 6.005, "spins_tried": ["singlet", "triplet", "quintet"], "electronic_energies_of_other_low_spins_over_this_one_kJ_per_mol": {"broken-symmetry triplet (a mixture of spins, with ⟨S²⟩ = 2.92 in ωB97M-V)": {"ωB97M-V": 46.1, "PBE0-D3(BJ)": 77.5, "r²SCAN-D4": 81.8, "ωB97M(2)": 52.0}}, "starts_relaxed": {"by the learned potential": 22, "by DFT, until clearly higher": 3}, "in_PBE0-D3(BJ)": {"bonds_to_the_centre": [{"ligand": "F", "count": 1, "distances_Å": {"V–F": 1.775}, "bond_order": 0.76, "relaxed_force_constant_N_per_m": 377, "ligand's_intrinsic_charge_e": -0.6}], "centre's_charge_e": {"intrinsic": 0.6, "Bader": 0.73}, "centre's_intrinsic_spin_population": 4.0, "dipole_moment_D": 3.23, "highest_filled_level_eV": -5.35, "orbital_gap_eV": 3.37, "zero_point_energy_kJ_per_mol": 4.1, "entropy_at_298_K_J_per_mol_K": 243, "strongest_harmonic_infrared_bands_[cm⁻¹,km/mol]": [[680, 138]], "atoms_Å": "V 0.000 0.000 0.000; F -1.751 0.004 -0.290"}}, {"species": "V", "name": "vanadium atom", "formula": "V", "spin": "quartet", "⟨S²⟩_in_ωB97M-V": 3.753, "spins_tried": ["doublet", "quartet", "sextet"], "electronic_energies_of_other_low_spins_over_this_one_kJ_per_mol": {"sextet": {"ωB97M-V": 9.8, "PBE0-D3(BJ)": -41.3, "r²SCAN-D4": -51.1, "ωB97M(2)": 23.9}}, "in_PBE0-D3(BJ)": {"centre's_intrinsic_spin_population": 3.0, "dipole_moment_D": 0.0, "highest_filled_level_eV": -4.8, "orbital_gap_eV": 1.95, "zero_point_energy_kJ_per_mol": 0.0, "entropy_at_298_K_J_per_mol_K": 182, "atoms_Å": "V 0.000 0.000 0.000"}}, {"species": "F", "name": "fluorine atom", "formula": "F", "smiles": "[F]", "spin": "doublet", "⟨S²⟩_in_ωB97M-V": 0.752}], "notes_on_the_results": {"doubts": ["The methods disagree on the spin of V: the sextet is lower in PBE0-D3(BJ) and r²SCAN-D4. Every value is for the quartet.", "CCSD(T) is unsure for VF, whose T1 diagnostic is 0.052.", "The DFT code warned of VF in CCSD(T) (reference not lowest), so that method's value is less sure."]}, "run_times": ["search over shapes, conformers and spins, with the learned potential OrbMol-v2 (2 atoms): 10 s on 4 vCPUs (AMD EPYC).", "PBE0-D3(BJ) relaxations and vibrations, in the DFT code, 3 runs (1 to 2 atoms): 4 to 178 s each on 4 vCPUs (AMD EPYC).", "single points in four functionals, with PBE0's charges and bond orders, in the DFT code, 5 runs (1 to 2 atoms): 3 to 138 s each on 4 vCPUs (AMD EPYC).", "CCSD(T) in a triple-zeta basis, and MP2 in a quadruple-zeta one, in the DFT code, 4 runs (1 to 2 atoms): 4 to 56 s each on 4 vCPUs (AMD EPYC).", "PBE0-D3(BJ) single points of the two unrelaxed fragments, in the DFT code (1 atoms): 13 s on 4 vCPUs (AMD EPYC)."]}